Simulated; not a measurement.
{"formula": "SrCaAu2", "space_group": "Amm2", "property": "orbital make-up of the electronic states", "method": {"name": "r²SCAN, with Löwdin's projections of the states", "program": "our DFT code", "known_error": "In our tests on 61 crystals, our DFT code and VASP agreed within 0.05 eV on a centre and 1 point on a share nine times in ten, but another choice of orbitals often changes a share by 10 to 60% of itself, and typically moves a centre by 0.1 eV, or by 0.3 for an early metal's d and 0.7 for a metal's p."}, "notes": ["Our DFT code projects the states on free atoms' orbitals, made orthogonal by Löwdin's method, and our own script averages over energy, so counts and shares are approximate.", "A shell's centre is the mean energy of the middle 80% of its filled states, over all its element's atoms, and its marks are the means around their 10% and 90% points. Its count includes its share of the bonds, so a formally empty shell has one too.", "Energies are from the Fermi level, and states are counted down to −12 eV. A shell may have gaps between its marks, so its centre is a mean and needn't be a level. Weight in a distant band can pull a mark far out, and the centre too.", "Densities of states are of both spins, and are converged to about 5%, except beside narrow peaks and in dips. Those at the Fermi level are averaged over about 0.1 eV, so beside a steep edge they take in its tail.", "The empty d shells of Sr and Ca are projected on for the shares, and not for the counts.", "The d shells of Sr and Ca are wide enough to take in part of the neighbours' states, so their weight at the Fermi level can be too high.", "These states are calculated without spin–orbit coupling, which would split Au 5d."], "caution": "Some of these results are doubtful; see the notes after them.", "structure": {"cell": {"a": 4.658, "b": 4.155, "c": 11.317}, "sites": [["Sr", "2a", 0, 0, 0], ["Ca", "2b", 0.5, 0, 0.2782], ["Au", "2a", 0, 0, 0.721], ["Au", "2b", 0.5, 0, 0.5652]], "relaxed_in": "r²SCAN", "starting_structure": "a calculated one from the Alexandria database"}, "values": {"filled_shells": {"Au 5d": {"electrons_per_atom": 9.9, "centre_eV": -4.77, "lower_mark_eV": -5.6, "upper_mark_eV": -3.9}}, "states_at_the_fermi_level_per_eV_per_atom": 0.63, "mean_states_per_eV_per_atom_in_ranges_from_the_fermi_level": {"−1.5 to 0 eV": 0.31, "−0.3 to 0 eV": 0.48, "0 to 0.3 eV": 0.61, "0 to 1.5 eV": 0.72}, "shares_at_the_fermi_level_percent": {"Sr 4d": 30, "Ca 3d": 22, "Au 5d": 4, "the rest": 44}, "states_at_the_fermi_level_per_eV_per_atom_of_its_element": {"Sr 4d": 0.77, "Ca 3d": 0.56, "Au 5d": 0.046}}, "ground_state": {"method": "r²SCAN", "program": "our DFT code", "energy_above_hull_meV_per_atom": 18, "magnetic_order": "none"}, "notes_on_the_results": {"notes": ["Within 1.5 eV of the Fermi level the density of states, per eV and atom and averaged over about 0.1 eV, is highest (0.93) at +0.70 eV. Within 1.5 eV of the Fermi level it is lowest (0.11) at the lower end of that range.", "The rest of the states lies in shells that aren't named, such as most elements' outer s, or in no orbital, as between the atoms. At the Fermi level it is so large that the named shells are a poor description. Most metals' empty p shells aren't projected on, so their neighbours' counts and shares take in part of that weight."]}, "run_times": {"this_property": ["Our DFT code, r²SCAN single point with density of states, 2 runs (4 atoms, 648 k-points, 4,046-point k-mesh for the density of states): 27 to 29 s each on 16 vCPUs (AMD EPYC).", "Of these, the runs added for the analysis of the shells (methods run: r²SCAN) used 7.2 vCPU-minutes.", "Of these, the runs added for the analysis of the Fermi level (methods run: r²SCAN) used 7.7 vCPU-minutes.", "A calculation may also rest on runs that weren't added for it."]}}